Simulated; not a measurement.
{"formula": "GaRhO3", "space_group": "R-3", "property": "effective masses", "method": {"name": "r²SCAN without spin–orbit coupling or phonons, as the bare bands' conductivity masses, averaged over each edge's carriers at 300 K", "program": "The DFT code and BoltzTraP2 26.3.1"}, "notes": ["A carrier's mass is the harmonic mean over directions.", "The distance to the next band is the least at one k-point, among the states within 0.1 eV of the edge.", "Coordinates of k are in the reciprocal axes of the conventional cell.", "The remaining notes are on the crystal's structure and ground state.", "In our tests on compounds of Rh, Ir, Pd, Pt or Au with oxygen or a halogen, the gap in r²SCAN was typically 30 to 50% narrower than HSE06's, which may itself be too wide."], "caution": "Some of these results are doubtful; see the notes after them.", "values": {"electron_mass_mₑ": 0.95, "electron_masses_by_direction_mₑ": {"in the ab plane": 1.0, "along c": 0.82}, "electron_density_of_states_mass_mₑ": 3.2, "effective_density_of_conduction_states_at_300_K_per_cm3": 1.4e+20, "conduction_bottom_at": "near k = (0.44, −0.29, 1.07)", "distance_to_the_next_conduction_band_eV": 0.63, "hole_mass_mₑ": 6.1, "hole_masses_by_direction_mₑ": {"in the ab plane": 5.0, "along c": 11}, "hole_density_of_states_mass_mₑ": 18, "effective_density_of_valence_states_at_300_K_per_cm3": 1.9e+21, "valence_top_at": "near k = (0.65, −0.4, 0.76)", "distance_to_the_next_valence_band_eV": 0.0}, "structure": {"cell": {"a": 5.081, "c": 13.67}, "sites": [["Ga", "6c", 0, 0, 0.1418], ["Rh", "6c", 0, 0, 0.345], ["O", "18f", 0.0027, 0.3031, 0.7531]], "relaxed_in": "r²SCAN", "starting_structure": "a calculated one from the Alexandria database"}, "ground_state": {"method": "r²SCAN", "program": "dft", "energy_above_hull_meV_per_atom": 70, "magnetic_order": "none"}, "notes_on_the_results": {"notes": ["The gap of these bands, 1.77 eV, is well under HSE06's with spin–orbit coupling, 3.34, but HSE06 can overstate the gaps of such compounds, so either may be the nearer.", "The remaining notes are on the crystal's structure and ground state.", "The crystal lies 70 meV per atom above another structure of this formula, one from our own calculations in space group P6_3/mmc."], "on_the_method": {"known_error": "We have no test on bands as narrow as its holes', whose masses depend strongly on the functional, and whose real carriers often hop as small polarons."}}, "run_times": {"this_property": ["r²SCAN single point with band energies, 2 runs (10 atoms, 98 k-points): 6 s (bands at 2 k-points) and 9 s (bands at 90 k-points) on 4 vCPUs (AMD EPYC).", "r²SCAN single point with band energies, 4 runs (10 atoms, 98 k-points): from 7 s (bands at 275 k-points) to 9 s (bands at 320 k-points) on 16 vCPUs (AMD EPYC), summing to 32 s.", "BoltzTraP2, band interpolation and Boltzmann transport (10 atoms, 5 bands, 581 irreducible k-points): 15 s on 4 vCPUs (AMD EPYC).", "Together these used 11 vCPU-minutes."]}}